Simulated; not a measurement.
{"defect": "a vacancy of O", "passivant": "F", "place": "2.2 Å into the amorphous InGaZn₄O₇ from interface 1, amorphous InGaZn₄O₇ under amorphous Al₂O₃", "stack": "amorphous Al₂O₃ on amorphous InGaZn₄O₇", "series": ["the passivants of one O vacancy (at O123, a vacancy of O) in a stack of amorphous Al₂O₃ on amorphous InGaZn₄O₇, by the passivant", "F at the O vacancy of amorphous InGaZn₄O₇ in a stack of amorphous Al₂O₃ on amorphous InGaZn₄O₇, by its depth at interface 1, amorphous InGaZn₄O₇ under amorphous Al₂O₃"], "model": "The clean cell has 273 atoms and is 11.0 × 11.0 Å in the plane. It repeats 14 Å of amorphous InGaZn₄O₇ and 11 Å of amorphous Al₂O₃, with no vacuum. The periodic stack has 14 Å of amorphous InGaZn₄O₇ and 11 Å of amorphous Al₂O₃, with two abrupt interfaces and no hydrogen. Both glasses were melted and quenched together, with walls to keep their cations from mixing, on the learned potential NEP89, and then annealed on the learned potential PET-MAD, while a restraint kept the layers from polarising along the normal. This one was chosen from 10 that r²SCAN relaxed, by their energies, gaps, built-in fields and odd coordinations. r²SCAN aged it by keeping whichever of 490 local disturbances lowered it, and relaxed its atoms and its period at a fixed area. The disorder of so small a cell leaves a built-in field of about 0.6 V/nm in the amorphous Al₂O₃, in r²SCAN. It is one model of many possible local structures.", "method": "Plane-wave PAW DFT in our DFT code, with waves that fade out about a cutoff of 510 eV and end at 561, the one k-point (¼, ¼, ¼) and 0.01 eV of Gaussian smearing. The meta-GGA r²SCAN and the screened hybrid HSE06 each relaxed all the atoms, at a fixed lattice. The learned potential PET-MAD, which knows no charge, relaxed 68 starts of the bare defect and 52 with the passivant, and proposed their forms. Rough neutral single points, and then the relaxed states' orbitals, suggested which charges could be stable with the Fermi level between about 0.0 and 2.7 eV on HSE06's scale below. No charge past ±4 was tried, nor past ±2 in a cell that differs from the clean one only by an O atom or an added H. r²SCAN relaxed the likeliest forms, and any that were built by rule, with the charge +2, +1, 0, −1 or −2 when bare and +1 or 0 with the passivant. In each charge that the bare defect or the passivated one held, it also relaxed any new form among the lowest two that another learned potential found from those forms and 32 or more distortions. For the bare and the passivated defect that search had two rounds, whose starts and forms are counted together, repeats included. The second had more and other distortions, and handed up to twice as many forms to r²SCAN. HSE06 relaxed the lowest of them, and further starts. Each charge's lowest state was then solved again with a free spin and a search for lower electronic states. A charge counts only if it stays at the defect, and its periodic images are removed by this study's own solution of Komsa and Pasquarello's model for layered dielectrics. The single points are only of the charges that HSE06 holds. So small a cell can't show a shallow level. A layer's band edges are calculated apart, in the same functional on a k-mesh, and lined up by the potential at its inner atoms. They are the bulk material's, and lack a thin layer's confinement, though a monolayer's are those of the lone sheet. A crystal's have r²SCAN's shift from spin–orbit coupling, which nothing else has, and a glass's lie in the tails of its bands. No energy has vibrations or temperature.", "known_errors": "Against 10 measured activation energies of H₂'s reaction with dangling bonds and of the H's loss, with zero-point terms, HSE06 was 0.35 eV off on average (16% of their size). That missed our marks, but beat predicting no change between like cases. The others' mean misses were: HISS 0.36 eV (17%), r²SCAN 0.39 eV (18%). At the Si and Ge of a channel, its barriers counted from H₂ in the gas were on average 0.33 eV too low (21%), and its energies to free an H atom 0.48 eV too high (18%). Some of the measured barriers count from H₂ dissolved in the oxide, which could move that first error by 0.1 eV (6%) either way. Those are all in Si, SiGe, SiC or SiO₂, and no other material's, passivant's or step's energy was checked. r²SCAN's anharmonic X–H stretches were on average 2.6% from 12 measured ones, some of them on free surfaces. That failed our check, as it did no better between like cases than predicting no change. Against 10 measured levels of dangling bonds at Si and SiC under SiO₂, HSE06 was 0.58 eV off on average (28% of the gap). That failed our check, as it did no better between like cases than predicting no change. On Si its +1/0 levels were on average 0.31 eV too low (28%), and its 0/−1 levels 0.13 eV too high (12%). On SiC those of a C adatom over a second-layer C, which may not be the measured centre, were 2.01 eV too high (62%). Against 46 measured levels of main-group defects in bulk crystals, placed in the middle of such stacks' channels, HSE06 gave a value for 43, and was 0.13 eV off on average (7% of the gap). That missed our marks, but beat predicting no change between like cases. Against 24 measured levels of transition metals placed likewise, HSE06 was 0.18 eV off on average (13% of the gap). That passed our check. Against 9 measured levels in insulators, which are less surely assigned, HSE06 gave a value for 7, and was 0.54 eV off on average (8% of the insulator's calculated gap), mostly too low. That missed our marks, but beat predicting no change between like cases. Against 36 measured valence offsets at insulators, HSE06 was 0.73 eV off on average (36% of their size), mostly too low. That missed our marks, but beat predicting no change between like cases. HSE06's isotropic hyperfine couplings were a median of 22% from 9 measured ones. That missed our marks, but beat predicting no change between like cases. A 4×4 k-mesh moved r²SCAN's formation energies of seven defects by up to 0.03 eV (about 1%) in a stack on Si that is 12 Å wide, and a Si vacancy's by 0.18 eV (about 5%) in one of 11 Å. The search for forms had one round unless the method says two, and it can miss a lower one, above all in a glass. After one round, a harder search put some charge over 0.1 eV lower in r²SCAN in 18 of 70 random defects, by 0.55 eV on average (19% of those formation energies) and up to 1.3. After two, a third round did so in 8 of 50 others, by 0.47 eV on average (23% of those formation energies) and up to 1.0. A state with fewer than two unpaired electrons had our DFT code's light search for lower electronic states, and its standard one lowered none of 180 such states. In 139 defects, VASP's r²SCAN levels on the same structures differed by 0.02 eV on average (0.8% of the first layer's HSE06 gap). In 73 cases drawn at random, a wider search from another seed found a passivated form over 0.1 eV lower in r²SCAN for 21, by up to 3.44 eV (74% of its binding energy). In 69 cases, VASP's r²SCAN binding energy on the same structures differed by 0.03 eV on average (0.5%).", "notes": ["The lone interstitial: In HSE06's charge −1 it brings the new bonds In18–F274 and Zn41–F274. Charge +1 is lower in part of the gap, with holes in a new bond between two of the stack's anions beside the F. At the valence edge only the ion is used, since such a glass can trap holes in that way by itself.", "In HSE06 the valence band of amorphous Al₂O₃ reaches into the gap of amorphous InGaZn₄O₇, to 0.21 eV, so a level or a Fermi level under that lies in that band.", "Bare: No vacancy was annealed. An ionic glass can close up around an ionised one, so charge +2 may reach lower forms, which would raise its levels. In two bulk cells of amorphous IGZO, anneals gained 0.5 to 0.9 eV, though much of that may have been the glass's own ageing.", "Bare: A level within about 1 eV of an edge of amorphous InGaZn₄O₇ may be that of a carrier which the glass traps by itself, beside the defect.", "With the passivant: Other charges were tried only in r²SCAN, which gave none that HSE06 took up. This cell can't show a shallow level."], "conventions": "Edges, levels and orbitals count from each functional's own valence edge of amorphous InGaZn₄O₇, where that layer comes nearest to the bare defect, though a lone interstitial inside that layer counts from the edge at its own place. A built-in field makes that edge vary with depth, which moves any energy that changes the charge. A binding energy is what it takes to remove the passivant, and a reaction energy is negative where passivation gives energy off. An energy at an edge or at mid-gap has the Fermi level there in amorphous InGaZn₄O₇, and each defect in its lowest held charge. Atoms keep their numbers in the clean stack, added ones follow those, and z runs across the layers. Each near atom is at its periodic image nearest the defect, so a bond may cross the cell's edge. An IAO charge is an atom's charge in our DFT code's intrinsic atomic orbitals.", "band_edges_eV": {"HSE06": {"amorphous InGaZn₄O₇": {"valence": 0.0, "conduction": 2.47}, "amorphous Al₂O₃": {"valence": 0.21, "conduction": 5.65}}, "HISS": {"amorphous InGaZn₄O₇": {"valence": 0.0, "conduction": 3.4}, "amorphous Al₂O₃": {"valence": 0.13, "conduction": 6.63}}, "TASK": {"amorphous InGaZn₄O₇": {"valence": 0.0, "conduction": 2.25}, "amorphous Al₂O₃": {"valence": 0.07, "conduction": 6.19}}, "r²SCAN": {"amorphous InGaZn₄O₇": {"valence": 0.0, "conduction": 1.32}, "amorphous Al₂O₃": {"valence": 0.15, "conduction": 4.53}}}, "binding_energy_eV": {"against a free F atom": {"with both in charge +1": {"HSE06": 6.04, "HISS": 6.34, "r²SCAN": 6.25}, "at the valence edge": {"HSE06": 3.82, "HISS": 3.49, "r²SCAN": 5.0}, "at mid-gap": {"HSE06": 5.06, "HISS": 5.18, "r²SCAN": 5.66}, "at the conduction edge": {"HSE06": 5.2, "HISS": 5.2, "r²SCAN": 5.64}}, "against interstitial F, as found at one place 7.0 Å into the amorphous InGaZn₄O₇": {"at the valence edge, with that as the fluoride ion": {"HSE06": 2.13, "r²SCAN": 2.09}, "at mid-gap, with that as the fluoride ion": {"HSE06": 2.13, "r²SCAN": 2.09}, "at the conduction edge, with that as the fluoride ion": {"HSE06": 1.04, "r²SCAN": 1.41}, "at mid-gap, with that in its lowest charge, which in HSE06 is +1": {"HSE06": 2.05, "r²SCAN": 2.09}}}, "reaction_energy_at_mid-gap_eV": {"exchanging atoms with F₂ molecules": {"HSE06": -4.28, "HISS": -4.54, "r²SCAN": -4.81}, "from HF, giving off 1/2 H₂": {"HSE06": -1.38, "HISS": -1.5, "r²SCAN": -1.99}}, "effect on the gap of amorphous InGaZn₄O₇": {"bare, it has a deep level in the gap; with the passivant, it has the charge +1 across the gap, as a fixed charge or an ionised donor": ["HSE06", "HISS", "r²SCAN"]}, "lowest_held_charges_as_the_Fermi_level_rises_through_that_gap": {"bare": {"HSE06": ["+2", "0"], "HISS": ["+2", "0"], "TASK": ["+2", "0"], "r²SCAN": ["+2", "0"]}, "passivated": {"HSE06": ["+1"], "HISS": ["+1"], "r²SCAN": ["+1"]}}, "charge_transition_levels_eV": {"bare": {"+2/+1, which are never the lowest together in HSE06": {"HSE06": 2.22, "HISS": 2.85, "TASK": 1.2, "r²SCAN": 1.25}, "+2/0": {"HSE06": 1.93, "HISS": 2.55, "TASK": 0.9, "r²SCAN": 0.98}, "+1/0, which are never the lowest together in HSE06": {"HSE06": 1.64, "HISS": 2.25, "TASK": 0.6, "r²SCAN": 0.71}}, "passivated": "No deep level was found."}, "agreement_of_the_functionals": {"spread_of_the_binding_energy_at_mid-gap": "0.60 eV, or 12% of HSE06's binding energy", "all_give_the_reaction_with_the_elements_one_sign": true, "all_give_one_effect_on_the_gap": true}, "bare_at_mid-gap_in_HSE06": [{"charge": "+2", "net_spin_moment_mu_B": 0, "atoms": [{"atom": "Zn52", "bonds_angstrom": {"O118": 1.864, "O215": 1.897, "O259": 1.928}, "bond_angles_degrees": [105.1, 111.8, 142.0], "iao_charge": 1.5, "iao_charge_in_the_clean_stack": 1.5}, {"atom": "Zn53", "bonds_angstrom": {"O143": 1.885, "O78": 1.934, "O119": 1.959}, "bond_angles_degrees": [110.8, 118.3, 120.1], "iao_charge": 1.49, "iao_charge_in_the_clean_stack": 1.5}, {"atom": "Zn61", "bonds_angstrom": {"O122": 1.891, "O239": 1.945, "O245": 1.966, "O116": 2.226}, "bond_angles_degrees": [79.3, 81.8, 107.5, 114.6, 120.6, 124.6], "iao_charge": 1.51, "iao_charge_in_the_clean_stack": 1.51}, {"atom": "Zn28", "bonds_angstrom": {"O122": 1.84, "O103": 1.868, "O219": 1.951}, "bond_angles_degrees": [92.6, 121.3, 145.1], "iao_charge": 1.44, "iao_charge_in_the_clean_stack": 1.46}], "distances_across_the_defect_angstrom": {"Zn61–Zn28": 3.15, "Zn53–Zn28": 3.77, "Zn52–Zn61": 3.88, "Zn52–Zn28": 4.11, "Zn53–Zn61": 4.29, "Zn52–Zn53": 4.45}, "new_bonds_angstrom": {"Zn61–O116": 2.23}, "largest_move_of_a_host_atom_angstrom": {"within 5 Å": 0.64, "beyond": 0.27}, "localised_orbitals": [{"eV": 3.22, "spin": "both", "filling": 0.0, "share_on_the_near_atoms": 0.36, "largest_shares": {"Zn53": 0.08, "Zn52": 0.05, "Zn61": 0.04, "Zn28": 0.04}}], "included_correction_for_periodic_images_eV": 0.26}], "passivated_in_HSE06": [{"charge": "+1", "net_spin_moment_mu_B": 0, "atoms": [{"atom": "F274", "bonds_angstrom": {"Zn52": 2.095, "Zn53": 2.097}, "bond_angles_degrees": [126.5], "iao_charge": -0.79}], "new_bonds_angstrom": {"Zn52–F274": 2.1, "Zn53–F274": 2.1}, "largest_move_of_a_host_atom_angstrom": {"within 5 Å": 0.22, "beyond": 0.23}, "included_correction_for_periodic_images_eV": 0.06, "near_atoms_angstrom": {"F274": [0.0, 0.0, 0.0], "Zn52": [1.71, -0.85, 0.87], "Zn53": [-1.61, -1.03, -0.87], "Zn61": [-0.17, 1.97, 1.07], "Zn28": [0.65, 1.37, -1.71], "O259": [1.67, -2.12, -0.61], "O122": [-0.17, 2.73, -0.71], "O245": [-1.87, 1.46, 1.9], "O143": [-1.22, -2.88, -0.49], "O219": [2.59, 1.04, -1.56], "O78": [-3.21, -0.31, 0.07], "O215": [1.28, -2.02, 2.38], "O239": [1.45, 2.29, 2.13], "O118": [3.11, 0.2, 1.65], "O255": [-2.17, -1.64, 2.25], "Al146": [-2.88, 0.0, 2.08], "O119": [-1.82, -0.97, -2.89]}}], "higher_forms_with_the_passivant": {"charge +1": {"r²SCAN": [{"eV_higher": 0.75, "net_spin_moment_mu_B": 0, "new_bonds_angstrom": {"Zn52–F274": 2.05, "Zn53–F274": 2.12, "Zn61–O228": 2.02}, "broken_bonds_angstrom": {"Zn61–O122": 3.63}}, {"eV_higher": 0.81, "net_spin_moment_mu_B": 0, "new_bonds_angstrom": {"Zn28–F274": 2.17, "Zn52–F274": 2.06, "Zn53–O112": 2.01, "Zn53–F274": 2.2}, "broken_bonds_angstrom": {"In13–O112": 3.1, "Zn53–O78": 3.83}}]}}, "charges_tried_and_not_held_with_the_passivant": {"r²SCAN": {"0": "an electron lay in the stack's own empty states, wholly or in part"}}, "run_times": ["r²SCAN relaxation in our DFT code, 44 runs (272 to 274 atoms): 41 to 452 s each on 16 vCPUs (AMD EPYC, Intel Xeon).", "search of the defect's forms with the learned potential PET-MAD, 6 runs (272 to 274 atoms): 151 to 466 s each on 16 vCPUs (AMD EPYC, Intel Xeon).", "r²SCAN single point with a search for lower states in our DFT code, 6 runs (272 to 274 atoms): 125 to 292 s each on 16 vCPUs (AMD EPYC, Intel Xeon).", "r²SCAN rough single points on the proposed forms in our DFT code, 12 runs (272 to 274 atoms): 26 to 206 s each on 16 vCPUs (AMD EPYC, Intel Xeon).", "relaxations with a learned potential, and not DFT, 10 runs (272 to 274 atoms): 8 to 17 s each on one shared H100.", "HSE06 relaxation in our DFT code, 4 runs (272 to 274 atoms): 312 to 564 s each on 16 vCPUs (AMD EPYC).", "HSE06 single point with a search for lower states in our DFT code (273 atoms): 607 s on 32 vCPUs (AMD EPYC).", "HSE06 relaxation in our DFT code, 2 runs (272 to 274 atoms): 412 to 873 s each on 32 vCPUs (AMD EPYC).", "HSE06 single point with a search for lower states in our DFT code, 2 runs (272 to 274 atoms): 39 to 41 s each on one H100.", "HSE06 single point with a search for lower states in our DFT code, 5 runs (272 to 274 atoms): 37 to 44 s each on one H200.", "HISS single point with a search for lower states in our DFT code, 4 runs (272 to 273 atoms): 49 to 58 s each on one H200.", "HISS single point with a search for lower states in our DFT code (273 atoms): 625 s on 32 vCPUs (AMD EPYC).", "TASK single point with a search for lower states in our DFT code, 4 runs (272 to 273 atoms): 135 to 276 s each on 16 vCPUs (AMD EPYC).", "HSE06 relaxation in our DFT code (273 atoms): 15 s on one H200.", "HSE06 relaxation in our DFT code (274 atoms): 38 s on one H100."]}